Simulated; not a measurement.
{"what": "Modifying a surface, as before an etch: OH replaced by Cl, on GaN(10-10), with one OH on each top Ga and one H on each top N", "coverage": "1 exchange in the cell, which is 1.0 per nm², or 1/6 for each (1×1) cell of the unreconstructed face", "series": "The coverage changes, through 1, 2, 4 and 6 in the cell.", "method": "Plane-wave PAW DFT in our DFT code, with a smooth cutoff centred on 570 eV, a Γ-centred 2×2 mesh, a dipole correction, and Gaussian smearing of 0.02 eV, extrapolated to zero. Slabs and gases were relaxed in r²SCAN+rVV10. RPBE, rev-vdW-DF2 and HSE06 are single points on the r²SCAN+rVV10 structures and lattice, and of those only rev-vdW-DF2 has dispersion. The cell keeps the untreated lattice, so a modified layer can be strained. Energies have no zero-point, thermal or spin–orbit terms, and none is a barrier. Each slab's energy had a search for lower electronic states, spin-polarised ones included (a lighter one in HSE06). Each gas is the lowest of a few shapes, in each functional's own lowest spin, which needn't be the measured ground state.", "starting_surface": "Ga₄₈H₂₄N₄₈O₁₂, over 98.6 Å². The slab was cut from the bulk crystal, with 4 bilayers and the same ending on its back. That and the lowest 2 bilayers are held. The best arrangements from annealing with the learned potential PET-MAD-S were at most 0.01 eV lower in DFT.", "search": "Basin hopping with short anneals, on the learned potentials PET-MAD-XS and PET-MAD-S (1.6), which have no spin, tried 5,180 structures, with the added atoms on the surface, in its bonds and beneath it. The lowest structures with other added elements were also tried here, first on a learned potential. The surface's own atoms could move, but none was added or lost beyond the exchange, which fixes only the net composition. A structure didn't count if a molecule had come off (but for a hydride that hydrogen bonds hold), if two like added atoms had bonded, if one lay among the held atoms, or if it stood over 6 Å above the starting top. DFT calculated 7 of them and relaxed 6, with PET-MAD-S choosing the optimiser's steps. The lowest in this cell needn't be the real surface's form, nor one that it can reach.", "known_errors": "This surface's values haven't been checked against measurements. On elemental metals, r²SCAN+rVV10 overbound 14 measured adatoms by a mean 12% of their bonds (0.41 eV), and RPBE erred by 5%. Against nine measured enthalpies of reactions among main-group gases, the bare electronic energies were off by a mean 2% (0.16 eV) in r²SCAN+rVV10, 8% in RPBE, 5% in rev-vdW-DF2 and 2% in HSE06. Against four of tungsten's fluorides, which also lack spin–orbit coupling, r²SCAN+rVV10 overbound by a mean 7% (0.9 eV). Removal energies haven't been checked against measurements, and aren't etch rates. They can jump by several eV between coverages, with how well the hole heals. Of about 1,600 whose remaining atoms another calculation also reached, a fifth were over 10% lower with the rest in its lowest known form. RPBE's removal energies can be far below the others'. In one test each on Si, TiN and HfO₂, relaxing the slabs in RPBE at its own volume raised them by 1, 5 and 19% (up to 0.65 eV), which closed under a fifth of that difference. A second search, twice as hard and from another seed, ended over 0.05 eV a cell above or below the first in 3 of 78 plain overlayers, and in 33 of 76 rebuilt layers. Those 33 differed by a median 3% of the mean reaction energy (0.04 eV), and four by over 10%. On the same structures and one k-point, VASP differed from our DFT code by a mean 0.7% in both 173 reaction energies (0.01 eV) and 100 removal energies (0.03 eV).", "lowest_structure_in_r²SCAN+rVV10": "The added atoms lie on the surface, and break none of its back bonds.", "reaction_energies_eV (negative is downhill)": [{"reaction": "OH(surface) + HCl(g) → Cl(surface) + H₂O(g)", "mean_from_the_starting_surface": {"r²SCAN+rVV10": -0.57, "RPBE": -0.45, "rev-vdW-DF2": -0.53, "HSE06": -0.55}, "methods_on_its_sign": "they agree"}, {"reaction": "OH(surface) + 1/2 Cl₂(g) → Cl(surface) + 1/2 O₂(g) + 1/2 H₂(g)", "mean_from_the_starting_surface": {"r²SCAN+rVV10": 0.95, "RPBE": 1.0, "rev-vdW-DF2": 1.03, "HSE06": 1.09}, "methods_on_its_sign": "they agree"}], "the_modified_layer": {"about": "All in r²SCAN+rVV10, as means over each group. For the surface's own atoms, two numbers are the values before and after the modification. Bonds are judged by distance. A back bond joins two of the starting surface's atoms, other than H and terminal groups, and counts as broken once it's 25% longer or another atom has gone into it. ICOHP (more negative for a stronger covalent bond, and not a bond energy) and the bond order ICOBI come from our DFT code's own, still provisional projection, and compare only between bonds of the same elements. Bader's charges are left out where their basins are in doubt. Löwdin's depend on the projection, and show only trends.", "added_atoms": [{"atoms": "1 Cl, bonded to 1 Ga", "height_over_those_Å": 2.1, "Bader_charge_e": -0.64, "Löwdin_charge_e": -0.29, "Cl–Ga": {"length_Å": 2.194, "ICOHP_eV": -6.58, "ICOBI": 0.81}}], "lowest_and_highest_added_atom_over_the_starting_top_Å": [-0.07, -0.07], "mean_distance_to_the_nearest_like_added_atom_Å": {"Cl": 10.35}, "the_surface's_atoms": [{"atoms": "1 Ga, bonded to 1 Cl of the added atoms", "rise_Å": -0.01, "Bader_charge_e": [1.75, 1.68], "change_of_Löwdin_charge_e": -0.14, "back_bonds_an_atom": {"before": 3.0, "kept": 3.0}, "kept_back_bonds": {"to": "N", "length_Å": [1.946, 1.936], "ICOHP_eV": [-5.52, -5.61], "ICOBI": [0.641, 0.665]}}], "broken_back_bonds_in_the_cell": 0}, "levels_eV": {"about": "The edges are the highest filled and lowest empty levels on the mesh, from the vacuum over the top face. The whole slab's are often states of its untreated back, so the upper half's take only levels with a third or more of their weight above about the starting slab's middle, and can jump by 1 eV or more as a level crosses that share. They are a thin slab's, which may be surface states, and aren't the bulk's ionisation energy or electron affinity.", "edges": {"r²SCAN+rVV10": {"before": {"whole_slab": [-6.52, -3.6], "upper_half": [-6.52, -3.6]}, "after": {"whole_slab": [-6.78, -3.85], "upper_half": [-6.78, -3.85]}}, "HSE06": {"before": {"whole_slab": [-7.1, -3.27], "upper_half": [-7.1, -3.27]}, "after": {"whole_slab": [-7.36, -3.53], "upper_half": [-7.36, -3.53]}}}, "rise_of_the_vacuum_level_over_the_held_atoms'_potential": {"r²SCAN+rVV10": 0.26, "RPBE": 0.26, "rev-vdW-DF2": 0.25, "HSE06": 0.26}}, "other_structures": {"others_that_r²SCAN+rVV10_relaxed_to_within_0.01_to_0.2_eV_a_cell": 2}, "structure": {"about": "Relaxed in r²SCAN+rVV10, in Cartesian Å, and without its 90 deepest atoms.", "cell": [[10.845, 0.0, 0.0], [-4.937, 9.095, 0.0], [0.0, 0.0, 33.0]], "added": ["Cl 5.91 5.44 15.45"], "others": ["H 3.63 4.21 15.62", "H 9.15 1.23 15.50", "H 1.09 2.72 15.49", "H 1.48 8.84 15.48", "H -1.07 7.39 15.39", "O -1.83 6.91 15.02", "O 0.37 2.28 15.02", "O 8.44 0.79 15.02", "O 0.77 8.39 15.02", "O 3.03 3.75 15.02", "H 7.14 3.50 14.26", "H 4.30 2.02 14.24", "H 1.51 0.52 14.24", "H -0.94 5.09 14.24", "H 1.84 6.59 14.23", "H 4.63 8.10 14.23", "Ga -2.27 7.55 13.39", "Ga 2.95 4.51 13.36", "Ga 0.18 3.00 13.36", "Ga 8.24 1.47 13.35", "Ga 0.51 9.06 13.35", "Ga 5.74 6.05 13.35", "N 1.72 0.16 13.30", "N 7.31 3.19 13.30", "N -0.74 4.72 13.30", "N 4.51 1.68 13.30", "N 2.04 6.23 13.29", "N 4.83 7.76 13.28", "N -3.40 6.26 12.45", "N 4.65 4.74 12.43", "Ga -2.47 4.56 12.43", "Ga 5.58 3.04 12.43", "Ga 2.78 1.53 12.42", "Ga 0.00 0.02 12.42", "Ga 0.32 6.08 12.42", "Ga 3.10 7.60 12.41", "N -0.92 1.71 12.41", "N 1.86 3.22 12.41", "N 7.13 0.20 12.41", "N -0.60 7.78 12.40"]}, "run_times": ["r²SCAN+rVV10 relaxation of the starting surface in our DFT code, with other functionals' single points (132 atoms): 1,837 s on 16 vCPUs (Intel Xeon).", "r²SCAN+rVV10 relaxations of a gas in our DFT code, with other functionals' single points, 5 runs (2 to 3 atoms): 29 to 800 s each on 8 vCPUs (AMD EPYC).", "relaxations with the treatment undone, on the learned potential PET-MAD-S (1.6): 682 s on 16 vCPUs (Intel Xeon).", "HSE06 single points in our DFT code, from r²SCAN+rVV10's states, 2 runs (131 to 132 atoms): 40 to 46 s each on one H100.", "basin hopping on the learned potentials PET-MAD-XS and PET-MAD-S (1.6), 2 runs (131 atoms): 1,284 to 1,407 s each on 16 vCPUs (Intel Xeon).", "r²SCAN+rVV10 relaxations of a coverage's candidates in our DFT code, with other functionals' single points (131 atoms): 1,149 s on 16 vCPUs (AMD EPYC).", "relaxations with a learned potential, and not DFT, 2 runs (131 atoms): 1 s each on one shared H100.", "a look for atoms to remove, on the learned potential PET-MAD-S (1.6): 4 s on 16 vCPUs (Intel Xeon)."]}